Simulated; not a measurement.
{"fragment": "Zn(C2H5)2", "formula": "ZnC4H10", "covered_by": "hfac*, 3 in the cell, or 1.9 a nm²", "abbreviations": {"hfac": "hexafluoroacetylacetonate, C5HO2F6"}, "face": "Ir(111)", "about": "Part of a network of reactions for the thermal atomic layer deposition of Ir on itself. The slab was cut from the crystal at rev-vdW-DF2's lattice (a = 3.859 Å), and is 11.1 Å thick, with its lowest 67% of atoms held. In rev-vdW-DF2's tests of this slab with Cl, CO and an adatom, a finer k-mesh than the energies' moved an energy of adsorption by up to 0.02 eV (1.0%), a wider cell (where the site was the same) by 0.05 eV (2.3%), and more held layers by 0.06 eV (2.9%), where the percentages are of those energies' mean size.", "method": "Plane-wave PAW DFT in our DFT code. rev-vdW-DF2 made the structures and vibrations, from starts that learned potentials proposed, and r²SCAN+rVV10, optB88-vdW and RPBE are single points on those structures. optB88-vdW is close kin to rev-vdW-DF2, so their agreement shows little. RPBE has no dispersion, so it binds large fragments too weakly, to the slab and to each other. A star marks what is adsorbed. Energies are electronic, with no zero-point energy unless they say so. PET-MAD ran with D3 dispersion. The slab is Ir150, with its lowest 100 atoms held, in a cell of 1.61 nm² by 32.5 Å, with a dipole correction. Its k-mesh is 2×2 shifted for structures and 3×3 shifted for energies, which are extrapolated from a Gaussian smearing of 0.2 eV. Each energy had a search for lower electronic states. rev-vdW-DF2's also tested for a magnet, and the other methods have spin only where it found one. In a bond or a structure the slab's atoms are marked (s) and the layer's (l), and z is from the slab's highest atom under the layer alone. Atoms count as bonded within 1.22 times the sum of their covalent radii plus 0.1 Å, and hollows of different stacking aren't told apart. Wavenumbers are with the slab held still, so by the reduced mass the stretch of a bond to one of its atoms is too low, by up to about half where that atom is much the lighter. The layer is held still too, so the stretch of a heavy atom's bond to one of its light atoms can be several times too low. The layer's copies are spectators, and whatever the equation names is added to them. Every structure has that same count, which stay whole on the slab but are arranged anew, and its energy is taken against the layer alone, as its own search arranged it, which needn't be the lowest way. What is added can squeeze the spectators into the rest of a small cell, which can cost more than on a wide face at this coverage. Only a metal atom that is added, bare or in a complex, may bond to spectators, and not if one of its ligands is their like. Any other bond to one counts as another species, and so as another step. Whether such a layer would form, or last at a process's temperature, isn't tested here.", "the_layer_alone_in_rev-vdW-DF2": {"copies_by_their_bonds": {"C to 1 Ir (×2); O to 1 Ir (×2)": 3}}, "known_errors": ["Against 9 binding energies of H, O and small molecules on Ru, Rh and Ir, derived from measurements, the mean absolute error was 0.33 eV (29% of the mean size) in rev-vdW-DF2, 0.49 (43%) in r²SCAN+rVV10, 0.33 (29%) in optB88-vdW and 0.29 (25%) in RPBE. In rev-vdW-DF2, all of them were too strong. RPBE's error is mostly that of NH₃ and two alkanes, which it binds too weakly or not at all. In rev-vdW-DF2, 7 differences between them of over 0.2 eV (0.61 on average) were 25% off, and 100% had the right sign. So rev-vdW-DF2 missed our pass mark (0.2 eV and 25%, with differences under 50% off and 85% right in sign). Trends between faces are barely tested. No measured case had a halogen, a precursor or a large ligand, or was on Mo or a compound.", "In all 26 whole reactions that were checked against tabulated enthalpies (of metal halides, carbonyls and RuO₄), all four methods put the way from the gaseous precursor to the film too far uphill, by a mean 1.6 to 1.9 eV a molecule (47% to 57% of the mean size). Their spread doesn't show this error, and how it's shared among the steps is unknown.", "That check is of clean faces. Among spectators only two values were checked, water's binding among O on Ru and CO's barrier to burning among O on Rh (with 0.44 of a layer, against the measured 0.5), and the mean absolute error was 0.18 eV (20% of the mean size) in rev-vdW-DF2, 0.33 (37%) in r²SCAN+rVV10, 0.18 (21%) in optB88-vdW and 0.27 (30%) in RPBE. These are too few for a pass.", "A lower arrangement may exist. A fragment that is no step's reactant has seldom had such a start.", "Of 161 random states and tops on covered faces, a search twice as long from another seed found one lower by over 0.1 eV for 29 (18%), by 1.12 eV at most, and only a higher one for 25. It found one for 1 of the 2 that had none.", "In 14 random cases with no spin in the narrower cells, VASP's r²SCAN+rVV10 gave the saddles' heights over their two ends within 0.008 eV of this program's on average (1.0% of their mean size), and 0.04 eV at worst."], "search": "The learned potential PET-MAD relaxed 56 starts, and then 32 changes to the lowest. The starts brought the free molecule down onto the layer or into a hole in it, or took its poses from the clean face, so a lower form may lie behind a barrier. Some were set aside, as it broke up (3 starts); a spectator rose out of contact with the slab (1 start). Another learned potential relaxed the lowest again. DFT relaxed 4 of the proposed structures.", "reaction": "Zn(C2H5)2(g) → Zn(C2H5)2*", "its_energy_eV": {"covered": {"rev-vdW-DF2": -1.81, "r²SCAN+rVV10": -2.59, "optB88-vdW": -1.9, "RPBE": 0.93, "range": "3.52 eV, 195% of their mean size (0.78 eV without RPBE)", "signs": "differ, but only by RPBE's"}, "clean": {"rev-vdW-DF2": -1.87, "r²SCAN+rVV10": -2.52, "optB88-vdW": -1.81, "RPBE": -0.04}}, "rise_from_the_clean_face_eV": {"rev-vdW-DF2": 0.06, "r²SCAN+rVV10": -0.07, "optB88-vdW": -0.08, "RPBE": 0.97, "range": "1.05 eV, 356% of their mean size (0.14 eV without RPBE)", "signs": "differ"}, "entrance": "PET-MAD pressed the molecule through the layer onto the slab and lifted it off in several ways, and DFT relaxed only the highest point of the lowest one or two, with the height of its centre held and springs that keep its bonds from stretching far, which can raise it. A point whose layer then moved by over 0.8 Å is passed over, so the easiest way in may be lower. It lay 6.3 Å from the slab, and at -0.14 eV against the free molecule in rev-vdW-DF2. So no clear barrier over the gas was seen, but the potential may hide one further in.", "in_rev-vdW-DF2": {"bonded": "Zn to 3 Ir; C to 1 Ir (×2)", "bonded_on_the_clean_face": "Zn to 3 Ir; C to 1 Ir (×2)", "bonds_to_the_slab_Å": {"Zn1–Ir(s)": [2.39, 2.55, 2.71], "C2–Ir(s)": [2.19], "C9–Ir(s)": [2.22]}, "own_bonds_Å": {"Zn1–C2": 2.32, "Zn1–H4": 1.82, "C2–H4": 1.15, "C2–C5": 1.51, "Zn1–C9": 2.31, "C9–C12": 1.52}, "bader_charge_e": 0.49, "bader_charges_e": {"Zn1": 0.7, "C2": -0.19, "C5": 0.04, "C9": -0.2, "C12": 0.03}, "work_function_eV": {"the_layer_alone": 6.14, "with_it": 5.5}, "wavenumbers_cm-1": "61 93 100 114 121 128 175 222 246 250 265 295 340 403 418 613 654 882 922 942 968 1014 1027 1162 1169 1172 1231 1354 1357 1382 1392 1405 1411 1414 1446 2402 2680 2809 2872 2909 2935 2941 2987 3010 3026", "to_the_nearest_spectators_Å": ["H3–O(l) 2.11", "C5–F(l) 2.83", "Zn1–F(l) 3.50"], "structure_Å": "Zn1 0.00 0.00 1.90; C2 -1.98 -1.16 2.24; H3 -2.93 -0.61 2.32; H4 -1.37 -0.51 2.97; C5 -2.07 -2.52 2.89; H6 -1.12 -3.07 2.84; H7 -2.83 -3.13 2.38; H8 -2.37 -2.43 3.95; C9 1.57 -1.66 2.24; H10 1.64 -2.76 2.26; H11 0.73 -1.52 2.97; C12 2.83 -1.03 2.83; H13 2.79 0.07 2.86; H14 3.02 -1.41 3.85; H15 3.72 -1.30 2.22; Ir(s) -1.60 -1.22 0.08; Ir(s) -0.22 1.24 -0.13; Ir(s) 1.23 -1.29 0.08; O(l) -4.80 -1.44 1.81; F(l) -2.23 -5.28 3.48; F(l) -1.49 2.24 4.13"}, "notes": ["Some of the clean face's values are from a cell of another width."], "doubts": ["Some of these results are doubtful; see the notes after them."], "notes_on_the_results": {"doubts": ["In rev-vdW-DF2 1 of 4 starts of Zn(C2H5)2* on the clean face didn't stay as they were. The lowest of those became Zn(C2H5)* + C2H5*, 0.65 eV below the given state, which may be short-lived.", "On PET-MAD 100 of 112 starts of Zn(C2H5)2* on the clean face broke up, so it may split as it lands. Its state is only the lowest that stayed whole."]}, "run_times": ["a search for a fragment's layers with the learned potential PET-MAD (234 atoms): 5,997 s on 16 vCPUs (AMD EPYC).", "anneals by molecular dynamics, and relaxations with a learned potential, and not DFT (192 atoms): 169 s on one shared H100.", "relaxations with a learned potential, and not DFT, 2 runs (192 to 207 atoms): 3 s each on one shared H100.", "rev-vdW-DF2 relaxation of a slab in our DFT code, 8 runs (192 to 207 atoms): 476 to 1,838 s each on 16 vCPUs (AMD EPYC, Intel Xeon).", "a run of our DFT code that needed more memory, 2 runs (192 atoms): 316 to 425 s each on 16 vCPUs (AMD EPYC).", "a run of our DFT code that needed more memory (192 atoms): 1,212 s on 32 vCPUs (AMD EPYC).", "rev-vdW-DF2 single point on a slab in our DFT code, with a search for lower electronic states (192 atoms): 1,584 s on 60 vCPUs (Intel Xeon).", "a search for a fragment's poses with the learned potential PET-MAD (165 atoms): 3,845 s on 16 vCPUs (Intel Xeon).", "a search for a fragment's poses among spectators with the learned potential PET-MAD (207 atoms): 2,481 s on 16 vCPUs (AMD EPYC).", "r²SCAN+rVV10 single point on a slab in our DFT code, with a search for lower electronic states, 2 runs (192 atoms): 1,747 to 4,239 s each on 16 vCPUs (AMD EPYC, Intel Xeon).", "optB88-vdW single point on a slab in our DFT code, with a search for lower electronic states, 2 runs (192 atoms): 471 to 637 s each on 16 vCPUs (AMD EPYC, Intel Xeon).", "RPBE single point on a slab in our DFT code, with a search for lower electronic states, 2 runs (192 atoms): 273 to 284 s each on 16 vCPUs (AMD EPYC, Intel Xeon).", "rev-vdW-DF2 single point on a slab in our DFT code, with a search for lower electronic states, 2 runs (192 atoms): 143 to 329 s each on 16 vCPUs (AMD EPYC, Intel Xeon).", "rev-vdW-DF2 single point on a slab in our DFT code, with a search for lower electronic states, 3 runs (192 to 207 atoms): 1,316 to 1,713 s each on 32 vCPUs (AMD EPYC, Intel Xeon).", "rev-vdW-DF2 force constants of an adsorbate by finite differences in our DFT code, 3 runs (207 atoms): 3,340 to 4,307 s each on 16 vCPUs (Intel Xeon).", "r²SCAN+rVV10 single point on a slab in our DFT code, with a search for lower electronic states, 2 runs (207 atoms): 541 to 568 s each on 32 vCPUs (AMD EPYC).", "optB88-vdW single point on a slab in our DFT code, with a search for lower electronic states, 2 runs (207 atoms): 190 to 207 s each on 32 vCPUs (AMD EPYC).", "RPBE single point on a slab in our DFT code, with a search for lower electronic states, 2 runs (207 atoms): 148 to 164 s each on 32 vCPUs (AMD EPYC).", "rev-vdW-DF2 relaxation with a molecule's height held in our DFT code, with the learned potential PET-MAD choosing the steps, 2 runs (207 atoms): 378 to 1,758 s each on 16 vCPUs (AMD EPYC)."]}